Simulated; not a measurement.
{"fragment": "I", "formula": "I", "covered_by": "I*, 4 in the cell, or 4.3 a nm²", "face": "NiAl(110)", "about": "Part of a network of reactions for the thermal atomic layer deposition of NiAl on itself. The slab was cut from the crystal at rev-vdW-DF2's lattice (a = 2.881 Å), and is 6.2 Å thick, with its lowest 50% of atoms held and Al and Ni outermost. In rev-vdW-DF2 it had the lowest surface energy of 8 endings of 5 low-index faces that aren't polar, each in its smallest cell, at chemical potentials midway between those of the film's equilibria with its two neighbouring solids. In rev-vdW-DF2's tests of this slab with Cl, CO and an adatom, a finer k-mesh than the energies' moved an energy of adsorption by up to 0.02 eV (1.2%), a wider cell (where the site was the same) by 0.01 eV (1.1%), and more held layers by 0.04 eV (2.9%), where the percentages are of those energies' mean size.", "method": "Plane-wave PAW DFT in our DFT code. rev-vdW-DF2 made the structures and vibrations, from starts that learned potentials proposed, and r²SCAN+rVV10, optB88-vdW and RPBE are single points on those structures. optB88-vdW is close kin to rev-vdW-DF2, so their agreement shows little. RPBE has no dispersion, so it binds large fragments too weakly, to the slab and to each other. A star marks what is adsorbed. Energies are electronic, with no zero-point energy unless they say so. PET-MAD ran with D3 dispersion. The slab is Al32Ni32, with its lowest 32 atoms held, in a cell of 0.94 nm² by 22.5 Å, with a dipole correction. Its k-mesh is 2×2 shifted for structures and 3×3 for energies, which are extrapolated from a Gaussian smearing of 0.2 eV. Each energy had a search for lower electronic states. rev-vdW-DF2's also tested for a magnet, and the other methods have spin only where it found one. In a bond or a structure the slab's atoms are marked (s) and the layer's (l), and z is from the slab's highest atom under the layer alone. Atoms count as bonded within 1.22 times the sum of their covalent radii plus 0.1 Å, and hollows of different stacking aren't told apart. Wavenumbers are with the slab held still, so by the reduced mass the stretch of a bond to one of its atoms is too low, by up to about half where that atom is much the lighter. The layer is held still too, so the stretch of a heavy atom's bond to one of its light atoms can be several times too low. The layer's copies are spectators, and whatever the equation names is added to them. Every structure has that same count, which stay whole on the slab but are arranged anew, and its energy is taken against the layer alone, as its own search arranged it, which needn't be the lowest way. What is added can squeeze the spectators into the rest of a small cell, which can cost more than on a wide face at this coverage. Only a metal atom that is added, bare or in a complex, may bond to spectators, and not if one of its ligands is their like. Any other bond to one counts as another species, and so as another step. Whether such a layer would form, or last at a process's temperature, isn't tested here.", "the_layer_alone_in_rev-vdW-DF2": {"copies_by_their_bonds": {"I to 2 Al and 2 Ni": 4}}, "known_errors": ["Against 9 binding energies of H, O and small molecules on Ru, Rh and Ir, derived from measurements, the mean absolute error was 0.33 eV (29% of the mean size) in rev-vdW-DF2, 0.49 (43%) in r²SCAN+rVV10, 0.33 (29%) in optB88-vdW and 0.29 (25%) in RPBE. In rev-vdW-DF2, all of them were too strong. RPBE's error is mostly that of NH₃ and two alkanes, which it binds too weakly or not at all. In rev-vdW-DF2, 7 differences between them of over 0.2 eV (0.61 on average) were 25% off, and 100% had the right sign. So rev-vdW-DF2 missed our pass mark (0.2 eV and 25%, with differences under 50% off and 85% right in sign). Trends between faces are barely tested. No measured case had a halogen, a precursor or a large ligand, or was on Mo or a compound.", "That check is of clean faces. Among spectators only two values were checked, water's binding among O on Ru and CO's barrier to burning among O on Rh (with 0.44 of a layer, against the measured 0.5), and the mean absolute error was 0.18 eV (20% of the mean size) in rev-vdW-DF2, 0.33 (37%) in r²SCAN+rVV10, 0.18 (21%) in optB88-vdW and 0.27 (30%) in RPBE. These are too few for a pass.", "A lower arrangement may exist. A fragment that is no step's reactant has seldom had such a start.", "Of 161 random states and tops on covered faces, a search twice as long from another seed found one lower by over 0.1 eV for 29 (18%), by 1.12 eV at most, and only a higher one for 25. It found one for 1 of the 2 that had none.", "In 14 random cases with no spin in the narrower cells, VASP's r²SCAN+rVV10 gave the saddles' heights over their two ends within 0.008 eV of this program's on average (1.0% of their mean size), and 0.04 eV at worst."], "search": "The learned potential PET-MAD relaxed 56 starts, and then 32 changes to the lowest. Another learned potential relaxed the lowest again. DFT relaxed 3 of the proposed structures.", "reaction": "I(g) → I*", "its_energy_eV": {"covered": {"rev-vdW-DF2": -2.33, "r²SCAN+rVV10": -2.37, "optB88-vdW": -2.33, "RPBE": -1.53, "range": "0.84 eV, 39% of their mean size (0.04 eV without RPBE)", "signs": "agree"}, "clean": {"rev-vdW-DF2": -2.74, "r²SCAN+rVV10": -2.9, "optB88-vdW": -2.68, "RPBE": -2.14}}, "rise_from_the_clean_face_eV": {"rev-vdW-DF2": 0.41, "r²SCAN+rVV10": 0.53, "optB88-vdW": 0.35, "RPBE": 0.61, "range": "0.26 eV, 55% of their mean size (0.18 eV without RPBE)", "signs": "agree"}, "in_rev-vdW-DF2": {"bonded": "I to 2 Al and 2 Ni", "bonded_on_the_clean_face": "I to 2 Al and 2 Ni", "bonds_to_the_slab_Å": {"I1–Ni(s)": [2.68, 2.68], "I1–Al(s)": [2.82, 3.2]}, "bader_charge_e": -0.4, "work_function_eV": {"the_layer_alone": 4.27, "with_it": 4.45}, "wavenumbers_cm-1": "43 69 108", "to_the_nearest_spectators_Å": ["I1–I(l) 3.99", "I1–I(l) 3.99", "I1–I(l) 4.31"], "structure_Å": "I1 0.00 0.00 2.13; Al(s) -1.97 1.40 0.03; Al(s) 1.48 -1.05 -0.03; Ni(s) 0.54 1.33 -0.14; Ni(s) -1.07 -0.95 -0.14; I(l) -3.09 -2.51 2.40; I(l) 1.33 3.75 2.40; I(l) 4.29 0.46 2.19"}, "run_times": ["a search for a fragment's layers with the learned potential PET-MAD (74 atoms): 964 s on 16 vCPUs (AMD EPYC).", "anneals by molecular dynamics, and relaxations with a learned potential, and not DFT, 2 runs (68 to 69 atoms): 34 to 43 s each on one shared H100.", "relaxations with a learned potential, and not DFT, 3 runs (68 to 69 atoms): 1 s each on one shared H100.", "rev-vdW-DF2 relaxation of a slab in our DFT code, 11 runs (68 to 69 atoms): 29 to 93 s each on 16 vCPUs (AMD EPYC).", "rev-vdW-DF2 single point on a slab in our DFT code, with a search for lower electronic states, 4 runs (68 to 69 atoms): 47 to 252 s each on 16 vCPUs (AMD EPYC, Intel Xeon).", "a search for a fragment's poses with the learned potential PET-MAD (65 atoms): 44 s on 16 vCPUs (AMD EPYC).", "a search for a fragment's poses among spectators with the learned potential PET-MAD (69 atoms): 123 s on 16 vCPUs (AMD EPYC).", "r²SCAN+rVV10 single point on a slab in our DFT code, with a search for lower electronic states, 2 runs (68 to 69 atoms): 88 to 133 s each on 16 vCPUs (AMD EPYC).", "optB88-vdW single point on a slab in our DFT code, with a search for lower electronic states, 2 runs (68 to 69 atoms): 27 to 48 s each on 16 vCPUs (AMD EPYC, Intel Xeon).", "RPBE single point on a slab in our DFT code, with a search for lower electronic states, 2 runs (68 to 69 atoms): 45 to 50 s each on 16 vCPUs (AMD EPYC, Intel Xeon).", "rev-vdW-DF2 force constants of an adsorbate by finite differences in our DFT code (69 atoms): 171 s on 16 vCPUs (Intel Xeon)."]}